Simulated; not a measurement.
{"formula": "LaFe2Al8", "space_group": "Pbam", "property": "relaxed structure and formation energy", "method": {"name": "r²SCAN", "program": "dft", "known_error": "On magnetic metals in our tests, it missed measured formation enthalpies by 0.08 eV per atom and volumes by 2% on average. Its competing phases and elements may have used one too. Put on one zero, their energies agreed within 0.13 meV per atom in nine of ten, but about one magnetic run in fifty ended in another state."}, "notes": ["A learned potential took the relaxation's first steps, and DFT finished it. No distortion of lower symmetry was looked for, except any that an order of spins or orbitals brings, so the crystal may be unstable against one.", "The hull is built from a list of measured and predicted phases of these elements, in the same method. Most of those were relaxed by a learned potential and then loosely by DFT, which in a few left the potential's cell as it was.", "In our tests the cohesive energies of 22 transition metals missed by 0.4 eV per atom on average, and a compound carries its elements' errors in proportion.", "The states at the Fermi level are averaged over about 0.1 eV.", "A label such as Fe1 counts that element's sites, in the structure's order.", "The formation energy is relative to double hcp La, ferromagnetic bcc Fe and fcc Al.", "Our list of phases has no other structure of this formula, so none was compared.", "r²SCAN puts the magnetic metals Cr, Fe and Co too low in energy beside many of their compounds, so one that has been made can seem unstable, most of all where that element is among its competing phases. In our tests, the formation energies of CoSb, Co₂P, Zr₂Co, HfCo₂, FeGe, FeSi and Cr₃Si lay about 0.1 to 0.2 eV per atom above measured ones, but those of Pt's alloys with Cr or Fe (CrPt₃, FePt, FePt₃ and Fe₃Pt) lay about as far below.", "r²SCAN can give a metal moments that are too large, or that the real one lacks, and can choose the wrong order."], "structure": {"cell": {"a": 12.528, "b": 14.334, "c": 4.068}, "sites": [["La", "4g", 0.1599, 0.1812, 0], ["Fe", "4g", 0.0314, 0.5868, 0], ["Fe", "4g", 0.1478, 0.9014, 0], ["Al", "2a", 0, 0, 0], ["Al", "2d", 0, 0.5, 0.5], ["Al", "4g", 0.0929, 0.7451, 0], ["Al", "4g", 0.1679, 0.4532, 0], ["Al", "4h", 0.0272, 0.8678, 0.5], ["Al", "4h", 0.0479, 0.3215, 0.5], ["Al", "4h", 0.1578, 0.6199, 0.5], ["Al", "4h", 0.1676, 0.0056, 0.5], ["Al", "4h", 0.2325, 0.828, 0.5]], "relaxed_in": "r²SCAN", "before_relaxation": {"source": "a calculated one from the Materials Project", "space_group": "Pbam", "cell": {"a": 12.619, "b": 14.414, "c": 4.054}, "sites": [["La", "4g", 0.1601, 0.181, 0], ["Fe", "4g", 0.0336, 0.5901, 0], ["Fe", "4g", 0.1493, 0.902, 0], ["Al", "2a", 0, 0, 0], ["Al", "2d", 0, 0.5, 0.5], ["Al", "4g", 0.0937, 0.7461, 0], ["Al", "4g", 0.1648, 0.4537, 0], ["Al", "4h", 0.0269, 0.868, 0.5], ["Al", "4h", 0.0477, 0.3217, 0.5], ["Al", "4h", 0.1577, 0.62, 0.5], ["Al", "4h", 0.1678, 0.0063, 0.5], ["Al", "4h", 0.2336, 0.8289, 0.5]]}}, "values": {"formation_energy_eV_per_atom": -0.352, "energy_above_hull_meV_per_atom": 0, "cohesive_energy_eV_per_atom": 4.17, "band_gap_eV": 0.0, "states_at_fermi_level_per_eV_per_atom": 0.25, "unenhanced_sommerfeld_coefficient_mJ_per_K2_per_mol_of_atoms": 0.6, "density_g_per_cm3": 4.24, "volume_Å3_per_atom": 16.6, "magnetic_order": "antiferromagnetic", "kind_of_order_is_decided_in_this_method": true, "net_moment_μB_per_formula_unit": 0.0, "dimensions_of_bonding": 3, "is_polar": false, "nearest_neighbours_Å": {"Fe–Al": 2.33, "Al–Al": 2.62, "La–Al": 3.18}, "neighbours": {"La": "13 Al at 3.18 to 3.34 Å", "Fe1": "9 Al at 2.40 to 2.62 Å and 1 Fe at 2.61 Å", "Fe2": "9 Al at 2.33 to 2.58 Å", "Al1 and Al3": "2 Fe at 2.33 to 2.40 Å (178 to 180° apart), 8 Al at 2.80 to 2.93 Å and 2 La at 3.23 to 3.34 Å", "Al2": "4 Fe at 2.42 Å and 8 Al (2 at 2.62, 2 at 2.63 and 4 at 3.00 Å)", "Al4": "3 Fe (1 at 2.43, 1 at 2.56 and 1 at 2.57 Å) and 10 Al at 2.99 to 3.16 Å", "Al5, Al6, Al8 and Al9": "2 Fe at 2.52 to 2.62 Å, 8 Al at 2.63 to 3.16 Å and 2 La at 3.18 to 3.24 Å", "Al7": "8 Al at 2.62 to 3.14 Å, 2 Fe at 2.62 Å and 2 La at 3.18 Å"}, "shortest_distances_of_other_pairs_Å": {"La–Fe": 3.97}, "lowest_mixture_of_other_formulas": [{"formula": "LaAl3", "space_group": "P6_3/mmc", "share_of_atoms": 0.364, "formation_energy_eV_per_atom": -0.481, "structure_is_from": "the Materials Project"}, {"formula": "FeAl2", "space_group": "I4/mmm", "share_of_atoms": 0.327, "formation_energy_eV_per_atom": -0.251, "structure_is_by_analogy": true}, {"formula": "Fe4Al13", "space_group": "C2/m", "share_of_atoms": 0.309, "formation_energy_eV_per_atom": -0.221, "structure_is_from": "the Materials Project"}], "energy_above_that_mixture_meV_per_atom": -27}, "notes_on_the_results": {"notes": ["The relaxed crystal is itself among the listed phases, one from the Materials Project, and the Materials Project or the COD lists a sample in its space group."]}, "run_times": {"relaxation_and_ground_state": ["The learned potential PET-OMat, first guess at the structure, which DFT may not use (44 atoms): 9 s on 4 vCPUs (Intel Xeon).", "r²SCAN single point, 20 runs: from 14 s (44 atoms, 64 k-points, light settings) to 3.0 min (88 atoms, 45 k-points, spin-polarised, light settings) on 16 vCPUs, summing to 23 min.", "r²SCAN relaxation, 4 runs (spin-polarised): from 48 s (44 atoms, 81 k-points, 5 steps) to 2.5 min (44 atoms, 60 k-points, 7 steps) on 16 vCPUs (AMD EPYC), summing to 6.8 min.", "r²SCAN single point, 6 runs (spin-polarised, light settings): from 83 s (44 atoms, 64 k-points) to 9.3 min (44 atoms, 81 k-points) on 16 vCPUs (AMD EPYC), summing to 23 min.", "r²SCAN single point with band energies (88 atoms, 72 k-points, bands at 54 k-points, spin-polarised): 5.3 min on 16 vCPUs (AMD EPYC).", "Together these used 15 vCPU-hours."]}}